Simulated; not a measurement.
{"material": "amorphous Si₁O₁.₄₅N₀.₃₆ on monolayer WSe₂", "family": "amorphous insulators on monolayer channels", "design": {"channel": "WSe2", "host": "Si", "guest": null, "share": 0.5, "nitrogen": 0.2}, "what": "one periodic stack of amorphous Si₁O₁.₄₅N₀.₃₆ and monolayer WSe₂, with two interfaces", "formula": "W12H8N18O77Se24Si50", "method": "A stack is periodic, with one perfect trigonal prismatic sheet of 12 formula units between the two faces of a film of the insulator. The film was melted and quenched alone by the learned potential PET-MAD, with every mass set to 25 u, and four hydrogens on each face, which extra anions balance (two H₂O in an oxide). Restraints kept it within 21 Å, the anions apart, and each hydrogen on an anion near its face. That potential, with D3's dispersion, laid the sheet on the film and set the stack's height. Then r²SCAN+rVV10 relaxed its atoms for up to about eight steps at Γ, and r²SCAN at one other k-point lined up the sheet and the film's middle by the potentials at their atoms. The insulator's edges are medians over 6 cells of the glass alone, which PET-MAD quenched and r²SCAN relaxed. They are from PBE0 with 1/ε∞ of exact exchange, in one snapshot of PET-MAD's zero-point and 300 K vibrations. The sheet is cut from the 2H crystal, as r²SCAN+rVV10 relaxes that. Its edges are the free sheet's in HSE06, each moved as spin–orbit coupling moves r²SCAN's. The code is our DFT code, but for the crystal, the spin–orbit shifts and the glass's ε∞, which are VASP's.", "check_against_measurements": {"summary": "This method failed its check, against 20 barriers for holes by photoemission on MoS₂ and WS₂ of one or more layers. A change of insulator was 1.31 eV off (root mean square), where 0.5 was allowed and predicting no change gives 1.28. The values were 1.0 eV off, and the worst, one each of TiO₂ and ZnO, 2.5 eV. Three changes of channel on silica were 0.95 eV off, against 0.57. Six conduction edges by internal photoemission were from 0.4 eV too low to 1.4 eV too high. These figures are from before hydrogen was tethered to the anions in the melt. The channel's gap, which the barrier for electrons subtracts, is unchecked, as are the density, the permittivity and the bonds.", "properties": {}}, "caveats": ["The barriers rest on the dipoles of the film's faces, which the potential and the assumed amount of hydrogen set, and the standard errors leave that out. The potential feels no long-range field, and nothing keeps a film unpolarised. So a stack's barriers are for the film's middle, between faces whose own can differ by 2 eV. An insulator that is grown on a sheet may meet it quite differently, and its screening of the sheet's gap isn't included.", "A stack has a gap if r²SCAN gives it over 0.3 eV at its one k-point. The others are averaged in, and the mean is unsound if they are the majority.", "By our own rule, a cell is partly crystallised if its cations' strongest Bragg peak is over half a perfect crystal's. Glassy ones have 0.15 to 0.4 of it, and some lie between.", "The hybrid's gaps of these glasses can miss those of real films by about 2 eV either way. Silica's is 9.9 eV against a measured 8.9 (Afanas'ev and Stesmans, 2000).", "The quick quench leaves defects in some films, such as molecules of water, or silicon with under four anions."], "against_photoemission": "This very pair wasn't compared. In the check's SiO₂ on multilayer WSe₂, the insulator's conduction edge over the channel's valence edge is 0.41 eV below one group's measured value. Nitrogen moves the valence edge, and this design may miss by another amount.", "this_stack": {"electron_barrier_ev": 1.277, "hole_barrier_ev": 4.35, "r2scan_gap_at_one_k_point_ev": 1.421}, "mean_of_all_stacks": {"electron_barrier_ev": 2.027, "hole_barrier_ev": 3.606, "percent_with_a_gap": 75.0}, "partly_crystallised": false, "strongest_bragg_peak_of_the_cations": 0.18, "closest_pair_across_without_hydrogen": {"atoms": "Se–O", "angstrom": 3.07}, "hydrogens_on_no_anion": 0, "oxygens_with_two_or_more_hydrogens": 0, "silicons_with_under_four_anions": 2, "quench_ps": 13.8, "structure_from_learned_potential": {"lattice_angstrom": [[11.424, 0.0, 0.0], [-5.712, 9.894, 0.0], [0.0, 0.0, 29.135]], "sites_fractional": [["W", 0.1579, 0.6616, 0.0615], ["Se", 0.8247, 0.3292, 0.0067], ["Se", 0.8255, 0.3292, 0.1195], ["W", 0.325, 0.9971, 0.0612], ["Se", 0.9906, 0.6617, 0.0051], ["Se", 0.993, 0.6629, 0.1195], ["W", 0.1579, 0.1622, 0.062], ["Se", 0.8252, 0.8293, 0.005], ["Se", 0.8241, 0.8288, 0.1195], ["W", 0.3247, 0.4958, 0.0615], ["Se", 0.9914, 0.1622, 0.0049], ["Se", 0.9918, 0.1622, 0.1193], ["W", 0.4931, 0.8294, 0.0611], ["Se", 0.1576, 0.4949, 0.0044], ["Se", 0.159, 0.4962, 0.1186], ["W", 0.4917, 0.3295, 0.0619], ["Se", 0.1557, 0.994, 0.0053], ["Se", 0.1588, 0.996, 0.119], ["W", 0.6581, 0.6628, 0.0619], ["Se", 0.3247, 0.3283, 0.0047], ["Se", 0.3248, 0.3296, 0.1188], ["W", 0.8247, 0.9956, 0.0621], ["Se", 0.492, 0.662, 0.0043], ["Se", 0.4909, 0.6628, 0.1186], ["W", 0.6577, 0.1615, 0.0626], ["Se", 0.3249, 0.8292, 0.0042], ["Se", 0.3265, 0.8313, 0.1169], ["W", 0.825, 0.4968, 0.0628], ["Se", 0.4931, 0.1634, 0.0049], ["Se", 0.4907, 0.1624, 0.1189], ["W", 0.9906, 0.8283, 0.0624], ["Se", 0.6591, 0.496, 0.005], ["Se", 0.6574, 0.4964, 0.1192], ["W", 0.9926, 0.329, 0.0622], ["Se", 0.6597, 0.9972, 0.0046], ["Se", 0.6575, 0.9943, 0.1193], ["O", 0.2014, 0.5335, 0.3695], ["Si", 0.5435, 0.944, 0.5602], ["N", 0.9135, 0.1177, 0.6878], ["Si", 0.0428, 0.4743, 0.7226], ["N", 0.0044, 0.5943, 0.7033], ["Si", 0.0428, 0.7428, 0.7306], ["Si", 0.1792, 0.6578, 0.8013], ["O", 0.4339, 0.764, 0.3791], ["O", 0.3705, 0.5191, 0.8189], ["O", 0.1562, 0.8797, 0.8706], ["O", 0.7466, 0.8339, 0.7747], ["Si", 0.744, 0.3175, 0.4274], ["Si", 0.1326, 0.5429, 0.5716], ["O", 0.1205, 0.5175, 0.2839], ["O", 0.8073, 0.4488, 0.6424], ["Si", 0.3784, 0.7208, 0.618], ["Si", 0.3267, 0.623, 0.4031], ["O", 0.629, 0.3789, 0.3125], ["O", 0.3377, 0.7535, 0.2969], ["O", 0.1114, 0.4367, 0.6811], ["O", 0.4548, 0.909, 0.5136], ["O", 0.1159, 0.6367, 0.8532], ["O", 0.3306, 0.8774, 0.7287], ["O", 0.9398, 0.738, 0.3999], ["Si", 0.1058, 0.1362, 0.411], ["O", 0.9981, 0.5699, 0.3502], ["N", 0.9638, 0.8118, 0.3097], ["O", 0.2367, 0.2718, 0.3888], ["O", 0.2685, 0.634, 0.4526], ["Si", 0.4273, 0.848, 0.7596], ["N", 0.8308, 0.3015, 0.5707], ["O", 0.761, 0.5986, 0.2608], ["O", 0.301, 0.0385, 0.5095], ["Si", 0.734, 0.3112, 0.6131], ["O", 0.5827, 0.2265, 0.4331], ["O", 0.6169, 0.6518, 0.7089], ["O", 0.759, 0.6042, 0.7739], ["N", 0.3736, 0.5896, 0.6516], ["Si", 0.8973, 0.1959, 0.3746], ["Si", 0.904, 0.3596, 0.5164], ["Si", 0.5754, 0.032, 0.8336], ["Si", 0.7769, 0.9713, 0.8022], ["O", 0.8526, 0.3589, 0.904], ["Si", 0.9923, 0.8484, 0.6643], ["O", 0.1427, 0.1046, 0.4611], ["Si", 0.6623, 0.4658, 0.3595], ["O", 0.9776, 0.3252, 0.3413], ["O", 0.3926, 0.0627, 0.6629], ["Si", 0.2198, 0.4267, 0.6479], ["N", 0.9354, 0.05, 0.8236], ["N", 0.2218, 0.6763, 0.2116], ["Si", 0.2626, 0.629, 0.261], ["Si", 0.8026, 0.7152, 0.3014], ["O", 0.3503, 0.4841, 0.7312], ["O", 0.9925, 0.1818, 0.4122], ["Si", 0.2958, 0.9061, 0.6783], ["O", 0.7053, 0.0248, 0.5532], ["Si", 0.3212, 0.9713, 0.3881], ["O", 0.9038, 0.7784, 0.7168], ["O", 0.4002, 0.5334, 0.409], ["O", 0.2911, 0.1129, 0.9126], ["O", 0.6811, 0.1903, 0.8401], ["O", 0.4777, 0.7622, 0.7291], ["Si", 0.3697, 0.4087, 0.3763], ["Si", 0.746, 0.7155, 0.744], ["N", 0.7106, 0.7952, 0.2923], ["O", 0.2936, 0.1225, 0.8321], ["O", 0.2274, 0.3013, 0.2527], ["O", 0.7804, 0.0859, 0.7675], ["Si", 0.7733, 0.5639, 0.8269], ["O", 0.672, 0.1757, 0.6481], ["O", 0.8145, 0.4451, 0.8238], ["Si", 0.2588, 0.4553, 0.7779], ["Si", 0.6407, 0.4434, 0.2604], ["Si", 0.9356, 0.5965, 0.3966], ["Si", 0.0267, 0.8588, 0.3609], ["O", 0.3987, 0.2749, 0.4701], ["O", 0.6589, 0.9479, 0.8396], ["N", 0.155, 0.5276, 0.7678], ["N", 0.6342, 0.5482, 0.8535], ["O", 0.8076, 0.3667, 0.4781], ["Si", 0.4458, 0.8538, 0.3336], ["O", 0.5768, 0.2796, 0.603], ["Si", 0.0595, 0.7429, 0.8434], ["O", 0.0529, 0.5755, 0.6105], ["O", 0.4253, 0.9759, 0.3507], ["Si", 0.0403, 0.2204, 0.8313], ["N", 0.9722, 0.1493, 0.5895], ["Si", 0.2641, 0.1611, 0.4997], ["O", 0.2852, 0.6652, 0.5723], ["O", 0.0492, 0.0046, 0.3793], ["Si", 0.7336, 0.9471, 0.3071], ["Si", 0.9505, 0.5834, 0.6461], ["Si", 0.0091, 0.1265, 0.6452], ["O", 0.3481, 0.1237, 0.394], ["O", 0.9303, 0.7122, 0.6335], ["N", 0.0908, 0.7419, 0.7846], ["N", 0.1338, 0.8691, 0.6903], ["O", 0.1753, 0.8718, 0.3686], ["O", 0.7878, 0.9271, 0.2578], ["O", 0.5233, 0.8222, 0.5953], ["O", 0.6662, 0.3536, 0.223], ["O", 0.0206, 0.5841, 0.439], ["O", 0.3578, 0.5631, 0.2508], ["N", 0.2372, 0.2312, 0.544], ["O", 0.506, 0.3847, 0.3892], ["O", 0.1449, 0.2975, 0.788], ["O", 0.7899, 0.2213, 0.4029], ["Si", 0.3677, 0.4336, 0.2675], ["Si", 0.3019, 0.0199, 0.8704], ["O", 0.1366, 0.2201, 0.873], ["O", 0.9517, 0.2971, 0.8366], ["O", 0.4814, 0.0233, 0.5873], ["O", 0.1624, 0.4221, 0.5919], ["O", 0.53, 0.9949, 0.78], ["Si", 0.4562, 0.2459, 0.4247], ["Si", 0.0721, 0.4865, 0.3363], ["O", 0.1881, 0.7724, 0.5012], ["O", 0.903, 0.692, 0.8525], ["Si", 0.1468, 0.2522, 0.5804], ["O", 0.8306, 0.062, 0.3427], ["N", 0.1805, 0.2613, 0.6412], ["Si", 0.8264, 0.3236, 0.8501], ["O", 0.3504, 0.9269, 0.4374], ["O", 0.9033, 0.3326, 0.7349], ["N", 0.435, 0.9882, 0.8682], ["O", 0.4966, 0.4299, 0.2466], ["Si", 0.8648, 0.1791, 0.7259], ["O", 0.5906, 0.9391, 0.3097], ["O", 0.3175, 0.8028, 0.6461], ["O", 0.3412, 0.7572, 0.8032], ["Si", 0.3256, 0.9176, 0.4921], ["O", 0.399, 0.3651, 0.8783], ["Si", 0.1369, 0.6278, 0.4767], ["O", 0.9203, 0.2258, 0.509], ["N", 0.7718, 0.4586, 0.3976], ["O", 0.998, 0.9759, 0.6428], ["Si", 0.8516, 0.1589, 0.5589], ["Si", 0.2762, 0.2132, 0.8745], ["Si", 0.4588, 0.6239, 0.7049], ["O", 0.705, 0.6169, 0.3462], ["Si", 0.4715, 0.4482, 0.8298], ["Si", 0.5181, 0.1306, 0.6273], ["N", 0.0593, 0.5061, 0.5196], ["O", 0.3872, 0.4434, 0.3232], ["H", 0.2139, 0.2125, 0.2582], ["H", 0.1556, 0.7103, 0.2148], ["H", 0.2996, 0.7411, 0.1915], ["H", 0.7562, 0.3675, 0.2212], ["H", 0.9667, 0.9949, 0.8417], ["H", 0.405, 0.8973, 0.8836], ["H", 0.6336, 0.5437, 0.8884], ["H", 0.781, 0.3464, 0.9244]]}, "structure_after_r2scan": {"lattice_angstrom": [[11.424, 0.0, 0.0], [-5.712, 9.894, 0.0], [0.0, 0.0, 29.135]], "sites_fractional": [["W", 0.1207, 0.673, 0.0591], ["Se", 0.7858, 0.341, 0.0046], ["Se", 0.7891, 0.3411, 0.1171], ["W", 0.2882, 0.0099, 0.0589], ["Se", 0.9537, 0.6738, 0.0023], ["Se", 0.9564, 0.6751, 0.1174], ["W", 0.1208, 0.1739, 0.0595], ["Se", 0.7882, 0.841, 0.0025], ["Se", 0.7881, 0.841, 0.1171], ["W", 0.2877, 0.5078, 0.0592], ["Se", 0.9545, 0.1741, 0.0019], ["Se", 0.9551, 0.1743, 0.1171], ["W", 0.4557, 0.8411, 0.0591], ["Se", 0.121, 0.5069, 0.0015], ["Se", 0.1215, 0.5072, 0.1167], ["W", 0.4556, 0.3413, 0.0599], ["Se", 0.1197, 0.0071, 0.0021], ["Se", 0.1218, 0.0082, 0.1169], ["W", 0.6211, 0.6742, 0.0597], ["Se", 0.2886, 0.3404, 0.0022], ["Se", 0.2878, 0.3413, 0.1168], ["W", 0.7883, 0.008, 0.0597], ["Se", 0.455, 0.6741, 0.0019], ["Se", 0.454, 0.6741, 0.1168], ["W", 0.6196, 0.1726, 0.0606], ["Se", 0.2881, 0.8416, 0.0018], ["Se", 0.2882, 0.8428, 0.1151], ["W", 0.7879, 0.5095, 0.0605], ["Se", 0.457, 0.1759, 0.0025], ["Se", 0.4534, 0.1741, 0.1176], ["W", 0.9549, 0.8409, 0.0598], ["Se", 0.6218, 0.508, 0.0025], ["Se", 0.6208, 0.5084, 0.1177], ["W", 0.9561, 0.3409, 0.0595], ["Se", 0.6222, 0.0088, 0.0023], ["Se", 0.621, 0.006, 0.1173], ["O", 0.2109, 0.535, 0.3708], ["Si", 0.551, 0.942, 0.5611], ["N", 0.9157, 0.1068, 0.6868], ["Si", 0.0473, 0.4664, 0.7225], ["N", 0.0097, 0.5878, 0.7037], ["Si", 0.0507, 0.7352, 0.7323], ["Si", 0.186, 0.6444, 0.8022], ["O", 0.4432, 0.7658, 0.3812], ["O", 0.3688, 0.5011, 0.817], ["O", 0.1634, 0.8625, 0.8729], ["O", 0.7501, 0.8207, 0.7757], ["Si", 0.7543, 0.321, 0.4282], ["Si", 0.1408, 0.54, 0.5724], ["O", 0.1332, 0.5251, 0.2844], ["O", 0.8132, 0.4489, 0.6416], ["Si", 0.387, 0.7175, 0.6186], ["Si", 0.3352, 0.6245, 0.4048], ["O", 0.6379, 0.3814, 0.3137], ["O", 0.3489, 0.7582, 0.299], ["O", 0.1144, 0.4322, 0.6794], ["O", 0.4618, 0.9111, 0.5147], ["O", 0.1214, 0.6203, 0.8537], ["O", 0.3355, 0.8637, 0.7306], ["O", 0.9513, 0.7429, 0.4013], ["Si", 0.1181, 0.141, 0.4109], ["O", 0.0103, 0.5754, 0.3514], ["N", 0.9721, 0.8122, 0.3109], ["O", 0.2491, 0.2751, 0.388], ["O", 0.2762, 0.6363, 0.4541], ["Si", 0.4337, 0.836, 0.7616], ["N", 0.8374, 0.298, 0.5716], ["O", 0.7689, 0.5999, 0.2621], ["O", 0.308, 0.0402, 0.511], ["Si", 0.7407, 0.3087, 0.6141], ["O", 0.5927, 0.2287, 0.4331], ["O", 0.6223, 0.6392, 0.7101], ["O", 0.781, 0.5997, 0.7728], ["N", 0.3824, 0.5858, 0.6517], ["Si", 0.9101, 0.2021, 0.3751], ["Si", 0.9115, 0.3586, 0.5175], ["Si", 0.5829, 0.0216, 0.8346], ["Si", 0.7828, 0.9593, 0.803], ["O", 0.8665, 0.3474, 0.9039], ["Si", 0.0036, 0.8466, 0.6659], ["O", 0.1547, 0.1093, 0.461], ["Si", 0.6725, 0.4692, 0.3603], ["O", 0.9873, 0.3306, 0.3415], ["O", 0.4037, 0.057, 0.6663], ["Si", 0.2296, 0.4238, 0.65], ["N", 0.9416, 0.0367, 0.8239], ["N", 0.2406, 0.6883, 0.2121], ["Si", 0.2759, 0.6369, 0.2617], ["Si", 0.8112, 0.7173, 0.3023], ["O", 0.3468, 0.4693, 0.7275], ["O", 0.0066, 0.1891, 0.4126], ["Si", 0.3046, 0.8997, 0.6809], ["O", 0.7127, 0.0236, 0.5533], ["Si", 0.3301, 0.9741, 0.3892], ["O", 0.9111, 0.7762, 0.717], ["O", 0.4085, 0.5347, 0.4121], ["O", 0.2959, 0.1017, 0.911], ["O", 0.689, 0.1798, 0.8406], ["O", 0.4838, 0.7504, 0.7305], ["Si", 0.3815, 0.4144, 0.3776], ["Si", 0.7529, 0.7047, 0.7449], ["N", 0.7195, 0.7981, 0.2931], ["O", 0.2951, 0.1008, 0.8303], ["O", 0.2348, 0.3093, 0.2581], ["O", 0.7896, 0.0753, 0.7678], ["Si", 0.7808, 0.5522, 0.8266], ["O", 0.6828, 0.174, 0.6492], ["O", 0.8236, 0.4338, 0.8236], ["Si", 0.2608, 0.4395, 0.7764], ["Si", 0.6484, 0.445, 0.2613], ["Si", 0.946, 0.6006, 0.3975], ["Si", 0.0365, 0.8621, 0.3615], ["O", 0.41, 0.2768, 0.4711], ["O", 0.6651, 0.9363, 0.8402], ["N", 0.1598, 0.5165, 0.7671], ["N", 0.6403, 0.5398, 0.8495], ["O", 0.8148, 0.3666, 0.4796], ["Si", 0.4569, 0.8567, 0.3358], ["O", 0.5822, 0.2735, 0.6049], ["Si", 0.0655, 0.7273, 0.8454], ["O", 0.06, 0.5713, 0.6111], ["O", 0.4366, 0.9792, 0.3528], ["Si", 0.0472, 0.2078, 0.8297], ["N", 0.9806, 0.1464, 0.5899], ["Si", 0.274, 0.1643, 0.5002], ["O", 0.2927, 0.663, 0.573], ["O", 0.0603, 0.0089, 0.3795], ["Si", 0.7459, 0.9509, 0.3087], ["Si", 0.9585, 0.5809, 0.6467], ["Si", 0.0181, 0.1222, 0.6457], ["O", 0.3576, 0.1268, 0.3948], ["O", 0.9428, 0.7121, 0.6343], ["N", 0.0976, 0.7304, 0.7861], ["N", 0.1425, 0.8628, 0.6925], ["O", 0.1853, 0.8753, 0.3689], ["O", 0.8024, 0.9336, 0.2598], ["O", 0.5314, 0.8187, 0.5952], ["O", 0.6715, 0.3547, 0.2238], ["O", 0.0278, 0.586, 0.4405], ["O", 0.3712, 0.5708, 0.2524], ["N", 0.2468, 0.2366, 0.5439], ["O", 0.5165, 0.3883, 0.3904], ["O", 0.1423, 0.2805, 0.7836], ["O", 0.803, 0.226, 0.4044], ["Si", 0.3785, 0.4408, 0.2698], ["Si", 0.3066, 0.0048, 0.8705], ["O", 0.1486, 0.2122, 0.8699], ["O", 0.9581, 0.2838, 0.8353], ["O", 0.4898, 0.0187, 0.59], ["O", 0.1721, 0.4198, 0.5921], ["O", 0.5373, 0.9841, 0.7807], ["Si", 0.4664, 0.2488, 0.4253], ["Si", 0.0839, 0.4921, 0.3367], ["O", 0.1948, 0.7736, 0.5029], ["O", 0.9095, 0.677, 0.8543], ["Si", 0.1548, 0.254, 0.5809], ["O", 0.8435, 0.067, 0.344], ["N", 0.187, 0.2587, 0.6415], ["Si", 0.8354, 0.3128, 0.8503], ["O", 0.356, 0.9285, 0.4388], ["O", 0.9084, 0.3231, 0.734], ["N", 0.4416, 0.9756, 0.8687], ["O", 0.5032, 0.4303, 0.2488], ["Si", 0.8737, 0.1701, 0.7266], ["O", 0.6032, 0.9425, 0.3133], ["O", 0.3268, 0.7989, 0.6472], ["O", 0.3476, 0.7447, 0.8048], ["Si", 0.332, 0.9189, 0.4934], ["O", 0.4126, 0.3485, 0.8718], ["Si", 0.1441, 0.6289, 0.4781], ["O", 0.9294, 0.2259, 0.5099], ["N", 0.7821, 0.4625, 0.3986], ["O", 0.015, 0.9752, 0.6429], ["Si", 0.86, 0.1563, 0.5596], ["Si", 0.2859, 0.2007, 0.8713], ["Si", 0.4652, 0.6137, 0.7056], ["O", 0.7141, 0.6203, 0.3476], ["Si", 0.4824, 0.4312, 0.8217], ["Si", 0.5271, 0.1262, 0.6301], ["N", 0.0669, 0.5055, 0.5204], ["O", 0.4041, 0.4583, 0.3254], ["H", 0.2225, 0.2198, 0.2579], ["H", 0.1663, 0.712, 0.2131], ["H", 0.3186, 0.7586, 0.1935], ["H", 0.7613, 0.3736, 0.2168], ["H", 0.9732, 0.9819, 0.8419], ["H", 0.4157, 0.8885, 0.8861], ["H", 0.6366, 0.5487, 0.8842], ["H", 0.8023, 0.3497, 0.9248]]}, "definitions": "The barrier for holes is the channel's valence edge less the insulator's, and that for electrons is the insulator's conduction edge less the channel's. By our own rule, the glass's valence edge passes over one filled level for every 20 anions, which in oxides usually puts it 0.2 to 0.7 eV under the highest, and with nitrogen can put it further. Its conduction edge passes over up to as many empty levels that are spread over fewer than ten atoms.", "run_times": ["r²SCAN and HSE06 on the channel in our DFT code, 2 runs (3 to 12 atoms): 24 to 45 s each on 16 vCPUs (AMD EPYC, Intel Xeon).", "melt, quench and vibrations of the glass with PET-MAD, 6 runs (121 atoms): 1,526 to 1,768 s each on 4 vCPUs (Intel Xeon).", "r²SCAN relaxation of the glass in our DFT code, 6 runs (121 atoms): 119 to 493 s each on 16 vCPUs (AMD EPYC, Intel Xeon).", "levels of the glass in our DFT code, once with HSE06 and twice with dielectric-dependent PBE0, 6 runs (121 atoms): 172 to 542 s each on 16 vCPUs (AMD EPYC, Intel Xeon).", "melt and quench of the film with PET-MAD, 16 runs (153 atoms): 1,335 to 2,993 s each on 4 vCPUs (AMD EPYC, Intel Xeon).", "relaxation of the sheet on the film with PET-MAD and D3, 16 runs (189 atoms): 629 to 1,672 s each on 4 vCPUs (AMD EPYC).", "r²SCAN+rVV10 relaxation of the stack in our DFT code, 16 runs (189 atoms): 89 to 217 s each on 16 vCPUs (AMD EPYC, Intel Xeon)."]}